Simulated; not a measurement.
{"formula": "C18H16O3", "space_group": "P-1", "property": "relaxed structure and formation energy", "method": {"name": "r²SCAN+rVV10", "program": "dft", "known_error": "On molecular and organic crystals with hydrogen in our tests, none with a Hubbard U, it put 14 formation energies 0.1 eV per atom below their measured enthalpies, and made volumes 5% too small, on average. Its competing phases and elements may have used any of our builds. Put on one zero, their energies agreed within 0.13 meV per atom in nine of ten, but about one magnetic run in fifty ended in another state."}, "notes": ["The hull is built from a list of measured and predicted phases of these elements, in the same method. Most of those were relaxed by a learned potential and then loosely by DFT, which in a few left the potential's cell as it was.", "The formation energy leaves out zero-point energy, which matters with so much hydrogen.", "The cohesive energy is relative to free atoms, and not to free molecules.", "An organic compound can lie far above the hull and still keep, since its bonds change only over high barriers.", "The groups are judged by their atoms' distances, and leave out bonds to metals.", "A label such as C1 counts that element's sites, in the structure's order.", "The formation energy is relative to graphite, H₂ molecules and O₂ molecules.", "Our list of phases has no other structure of this formula, so none was compared.", "In a crystal of molecules, the gap in r²SCAN+rVV10 was typically 35 to 45% narrower than by G₀W₀ in our tests."], "caution": "Some of these results are doubtful; see the notes after them.", "values": {"formation_energy_eV_per_atom": -0.158, "energy_above_hull_meV_per_atom": 189, "cohesive_energy_eV_per_atom": 5.15, "band_gap_eV": 3.41, "gap_is_direct": true, "least_direct_gap_eV": 3.41, "density_g_per_cm3": 1.38, "volume_Å3_per_atom": 9.11, "magnetic_order": "none", "covalent_groups_of_non_metals_per_formula_unit": {"C18H16O3": 1}, "dimensions_of_bonding": 0, "is_polar": false, "nearest_neighbours_Å": {"H–O": 0.98, "C–H": 1.08, "C–O": 1.22, "C–C": 1.35}, "neighbours": {"C1, C2, C3, C5, C6, C10, C17 and C18": "1 H at 1.08 to 1.09 Å and 2 C at 1.39 to 1.40 Å (C–C–C 118 to 122°)", "C4": "2 C at 1.39 Å and 1 O at 1.39 Å", "C7 and C16": "3 H at 1.09 to 1.10 Å and 1 C at 1.49 to 1.50 Å", "C8, C11, C12, C13 and C15": "3 C at 1.35 to 1.51 Å", "C9": "2 O at 1.22 and 1.37 Å and 1 C at 1.47 Å", "C14": "1 H at 1.09 Å, 1 O at 1.43 Å and 2 C at 1.49 and 1.51 Å", "H1, H2, H3, H4, H5, H6, H7, H8, H9, H10, H11, H12, H14, H15 and H16": "1 C at 1.08 to 1.10 Å", "H13": "1 O at 0.98 Å, facing 1 O at 1.85 Å (O–H···O 174°)", "O1": "2 C at 1.37 and 1.39 Å (121° apart)", "O2": "1 C at 1.22 Å", "O3": "1 H at 0.98 Å and 1 C at 1.43 Å"}, "lowest_mixture_of_other_formulas": [{"formula": "C", "share_of_atoms": 0.419}, {"formula": "CH4", "space_group": "I-43m", "share_of_atoms": 0.338, "formation_energy_eV_per_atom": -0.258, "structure_is_from": "the Materials Project"}, {"formula": "H2O", "space_group": "R-3", "share_of_atoms": 0.243, "formation_energy_eV_per_atom": -1.067, "structure_is_from": "the Materials Project"}], "energy_above_that_mixture_meV_per_atom": 189}, "structure": {"cell": {"a": 8.503, "b": 8.943, "c": 9.973, "alpha": 99.79, "beta": 110.85, "gamma": 100.45}, "sites": [["C", "2i", -0.0015, 0.1991, 0.1255], ["C", "2i", 0.0496, 0.6604, 0.8577], ["C", "2i", 0.0231, 0.4496, 0.2794], ["C", "2i", 0.1224, 0.1733, 0.2477], ["C", "2i", 0.1474, 0.4208, 0.4002], ["C", "2i", 0.1891, 0.1951, 0.7657], ["C", "2i", 0.2353, 0.8366, 0.6027], ["C", "2i", 0.1989, 0.2823, 0.3848], ["C", "2i", 0.2402, 0.9711, 0.3445], ["C", "2i", 0.2186, 0.293, 0.901], ["C", "2i", 0.2759, 0.0071, 0.6073], ["C", "2i", 0.2798, 0.0685, 0.4931], ["C", "2i", 0.3094, 0.1126, 0.752], ["C", "2i", 0.3332, 0.2426, 0.5075], ["C", "2i", 0.3713, 0.315, 0.0258], ["C", "2i", 0.4125, 0.4329, 0.1676], ["C", "2i", 0.4586, 0.128, 0.8779], ["C", "2i", 0.511, 0.7708, -0.0119], ["H", "2i", -0.0169, 0.5576, 0.2919], ["H", "2i", 0.0582, 0.8876, 0.9803], ["H", "2i", 0.0717, 0.1819, 0.6686], ["H", "2i", 0.1458, 0.6385, 0.9529], ["H", "2i", 0.1496, 0.8121, 0.6602], ["H", "2i", 0.1787, 0.7607, 0.4908], ["H", "2i", 0.1217, 0.3535, 0.9101], ["H", "2i", 0.2068, 0.5059, 0.5073], ["H", "2i", 0.3566, 0.8073, 0.6624], ["H", "2i", 0.3453, 0.3094, 0.6144], ["H", "2i", 0.3918, 0.7567, 0.8926], ["H", "2i", 0.2963, 0.4642, 0.1729], ["H", "2i", 0.4206, 0.7557, 0.4359], ["H", "2i", 0.4968, 0.4593, 0.8257], ["H", "2i", 0.4734, 0.3911, 0.2653], ["H", "2i", 0.4466, 0.9358, 0.1297], ["O", "2i", 0.1715, 0.0341, 0.2279], ["O", "2i", 0.2622, 0.8412, 0.3127], ["O", "2i", 0.4948, 0.2814, 0.491]], "relaxed_in": "r²SCAN+rVV10", "before_relaxation": {"source": "a measured one from the Crystallography Open Database", "space_group": "P-1", "cell": {"a": 9.069, "b": 9.136, "c": 10.163, "alpha": 96.85, "beta": 114.13, "gamma": 100.19}, "sites": [["C", "2i", 0.0056, 0.2089, 0.1201], ["C", "2i", 0.0235, 0.649, 0.8692], ["C", "2i", 0.0634, 0.4574, 0.2612], ["C", "2i", 0.1244, 0.1762, 0.241], ["C", "2i", 0.1812, 0.4215, 0.3824], ["C", "2i", 0.209, 0.1793, 0.77], ["C", "2i", 0.2086, 0.8426, 0.5942], ["C", "2i", 0.214, 0.2806, 0.3736], ["C", "2i", 0.2312, 0.9716, 0.3419], ["C", "2i", 0.2515, 0.2719, 0.904], ["C", "2i", 0.2709, 0.0076, 0.6004], ["C", "2i", 0.2808, 0.0673, 0.489], ["C", "2i", 0.3192, 0.1095, 0.7453], ["C", "2i", 0.3432, 0.2333, 0.4969], ["C", "2i", 0.4057, 0.2989, 0.0177], ["C", "2i", 0.4545, 0.4041, 0.1633], ["C", "2i", 0.4751, 0.1343, 0.8603], ["C", "2i", 0.4849, 0.772, 0.0064], ["H", "2i", 0.0429, 0.5535, 0.2679], ["H", "2i", 0.0541, 0.8639, 0.9674], ["H", "2i", 0.1023, 0.1639, 0.6944], ["H", "2i", 0.1024, 0.6243, 0.9506], ["H", "2i", 0.1272, 0.8313, 0.6322], ["H", "2i", 0.1585, 0.7871, 0.4937], ["H", "2i", 0.1727, 0.317, 0.9167], ["H", "2i", 0.2388, 0.4934, 0.4707], ["H", "2i", 0.3002, 0.8035, 0.6525], ["H", "2i", 0.3651, 0.294, 0.5922], ["H", "2i", 0.3787, 0.7569, 0.9299], ["H", "2i", 0.3829, 0.4725, 0.1488], ["H", "2i", 0.428, 0.77, 0.455], ["H", "2i", 0.4319, 0.5385, 0.7989], ["H", "2i", 0.4435, 0.3452, 0.2324], ["H", "2i", 0.4463, 0.9118, 0.1516], ["O", "2i", 0.1562, 0.0329, 0.2235], ["O", "2i", 0.2495, 0.8462, 0.3152], ["O", "2i", 0.4903, 0.2575, 0.4755]]}}, "measured": ["The calculation began from the structure of COD 1503350 (Han and Lu, Organic letters, 2010, doi:10.1021/ol902538n)."], "notes_on_the_results": {"notes": ["DFT reaches this structure both by itself and after a learned potential has taken the relaxation's first steps. No distortion of lower symmetry was looked for, except any that an order of spins or orbitals brings, so the crystal may be unstable against one.", "The crystal's relaxation moved far from the starting structure.", "Its volume ends 9% smaller and its cell's a ends 6% shorter than in the measured structure from which it began. The calculation leaves out thermal and zero-point expansion.", "The strongest bonds, judged by their lengths, form separate C₁₈H₁₆O₃ groups, and the shortest contact between those is H–O at 1.85 Å. Between atoms other than H it is O–O at 2.82 Å.", "No moments survive from a start with parallel spins.", "The band gap is direct, at the zone-boundary point k = (0, 0.5, −0.5). The valence bands are as high at a point near k = (0.25, 0.39, −0.33), to within 0.01 eV. The conduction bands are as low at a point near k = (0.18, −0.33, 0.43), to within 0.01 eV. Here k is in the reciprocal axes of the conventional cell."]}, "run_times": {"relaxation_and_ground_state": ["The learned potential PET-MAD, first guess at the structure, which DFT may not use (74 atoms): 60 s on 4 vCPUs (AMD EPYC).", "r²SCAN+rVV10 single point, 2 runs (74 atoms, spin-polarised): 14 s (12 k-points) and 20 s (18 k-points) on 16 vCPUs.", "r²SCAN+rVV10 relaxation, 5 runs (74 atoms): from 7 s (12 k-points, 2 steps) to 40 s (12 k-points, 17 steps) on 16 vCPUs, summing to 2.1 min.", "r²SCAN+rVV10 single point with band energies, 3 runs (74 atoms, 18 k-points): from 13 s (bands at 15 k-points) to 37 s (bands at 78 k-points) on 16 vCPUs, summing to 81 s.", "Together these used 68 vCPU-minutes."]}}